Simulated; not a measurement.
{"material": "amorphous Ge₅₀S₂₅Se₂₅", "nominal_atomic_percent": {"Ge": 50.0, "S": 25.0, "Se": 25.0}, "how_its_cells_were_made": "A learned potential (a NEP) cooled 6 melts of about 100 atoms (starting temperature 1200 K) at 0.7 K/ps, under 0.3 GPa, and another, PET-MAD, annealed them. VASP, in r²SCAN+rVV10 without spin, then relaxed each glass's atoms and volume at 0 K. The melts were cooled under a load, which was chosen to bring six trial glasses near their measured densities. So fast a quench leaves more disorder than a real glass has, and the composition may really crystallise or unmix.", "cell": "Number 5 of 6. One cell's values scatter about the glass's.", "atoms_in_the_cell": {"Ge": 50, "S": 25, "Se": 25}, "structure": {"method": "A learned potential's quench, last relaxed in r²SCAN+rVV10 by our DFT code.", "cubic_cell_side_angstrom": 13.605, "positions_angstrom": {"Ge": [[6.2, 12.96, 2.04], [8.67, 9.68, 4.18], [13.38, 3.23, 2.34], [10.06, 12.46, 10.97], [7.85, 5.85, 12.54], [0.44, 3.67, 0.03], [8.17, 11.73, 13.33], [5.3, 8.98, 6.2], [1.17, 1.5, 10.76], [1.34, 9.45, 2.67], [0.25, 11.8, 0.53], [8.4, 9.28, 12.6], [11.21, 12.91, 7.0], [3.14, 0.09, 0.39], [6.96, 10.38, 7.39], [2.44, 9.0, 8.76], [4.31, 4.83, 3.28], [8.47, 1.13, 4.12], [4.1, 1.73, 8.23], [4.26, 10.13, 12.76], [8.72, 5.19, 4.26], [3.58, 3.93, 11.26], [9.72, 1.77, 8.96], [13.01, 9.06, 12.4], [2.3, 9.45, 11.19], [6.08, 1.48, 4.93], [4.39, 9.59, 2.74], [3.23, 6.51, 8.28], [5.96, 3.03, 0.27], [0.51, 1.82, 5.52], [10.2, 2.99, 4.33], [2.75, 4.69, 13.51], [12.54, 11.22, 4.73], [0.27, 7.91, 6.22], [3.41, 11.15, 8.02], [9.54, 12.73, 5.11], [10.43, 4.83, 1.25], [11.65, 1.67, 6.0], [4.86, 1.85, 10.61], [11.18, 4.45, 11.37], [8.83, 9.01, 8.43], [2.11, 7.12, 0.83], [10.49, 7.0, 6.0], [1.97, 5.16, 4.44], [10.64, 8.9, 11.55], [7.83, 6.53, 10.09], [3.82, 4.0, 7.17], [6.75, 5.63, 2.33], [2.39, 13.52, 8.04], [7.19, 1.48, 11.69]], "S": [[12.37, 5.27, 13.34], [2.27, 7.18, 5.43], [5.3, 7.3, 7.66], [5.43, 13.41, 13.6], [0.41, 10.8, 11.41], [5.19, 3.66, 5.17], [1.73, 13.59, 5.88], [5.52, 11.38, 8.82], [11.18, 2.62, 2.16], [5.85, 5.4, 13.53], [10.94, 0.85, 10.63], [1.6, 3.76, 6.29], [2.71, 11.34, 0.52], [4.2, 8.23, 0.62], [10.34, 6.77, 3.8], [0.35, 9.4, 7.85], [1.64, 3.57, 10.08], [13.01, 9.59, 0.99], [0.96, 1.67, 3.32], [7.25, 3.41, 2.15], [7.09, 8.62, 10.92], [0.38, 0.29, 9.08], [9.08, 0.07, 7.73], [7.55, 11.52, 5.41], [8.19, 0.36, 2.02]], "Se": [[10.46, 11.38, 3.23], [5.91, 0.65, 7.12], [13.41, 5.32, 3.45], [3.65, 3.11, 1.57], [6.6, 10.61, 2.06], [4.48, 5.95, 10.42], [10.7, 10.49, 9.6], [8.7, 7.45, 0.58], [1.17, 7.4, 12.04], [12.93, 8.78, 4.2], [7.71, 12.51, 10.84], [10.48, 6.74, 10.37], [9.24, 3.82, 12.91], [3.15, 0.21, 11.35], [10.27, 9.35, 6.38], [0.79, 11.83, 3.12], [3.57, 10.56, 5.7], [5.72, 7.94, 4.12], [13.4, 1.58, 12.7], [11.29, 3.16, 7.86], [12.49, 6.13, 6.95], [10.73, 11.93, 13.14], [4.62, 0.13, 3.59], [7.91, 3.03, 9.72], [8.55, 5.85, 6.64]]}}, "density": {"method": "The volume that VASP's r²SCAN+rVV10 gave after the learned potential's quench.", "known_error": "It was about 4% under the measured density in 32 chalcogenide glasses and films.", "g_per_cm3": 4.22}, "thermal_conductivity": {"method": "Calculated by the harmonic theory of Allen and Feldman, in r²SCAN+rVV10 without spin, by our plane-wave PAW DFT code. That relaxed the cell's atoms again at its volume, to 0.003 eV/Å, and found its force constants by perturbation theory, at 300 eV and Γ. They were interpolated to 4×4×4 wavevectors, with the long-ranged forces of the Born charges. A mode's diffusivity sums its couplings to the others by the heat flux, and we gave that sum's delta function a Gaussian's standard deviation of 0.5 meV, which is four spacings of the lower half of the modes. The modes have Bose–Einstein statistics, and the structure is frozen at every temperature. Anharmonicity, the long free paths of sound waves, any electrons' heat and a film's interfaces are left out.", "known_error": "It usually reads low, and it failed its check on changes. For about 35 chalcogenide glasses and films at room temperature, it gave a median of about 0.75 of the measured value, and 0.6 to 1.15 for eight in ten. Most bulk selenides read about 0.7, as did Ge₂Sb₂Te₅, the best-measured film, while one laboratory's films and two Te-rich glasses mostly read high. It followed the changes among bulk Ge–Ga–Se glasses, but among like tellurides it did worse than assuming none. Other temperatures are unchecked, and many such glasses soften or crystallise below 600 K.", "at_300_k_w_per_m_k": 0.224, "along_x_y_and_z_at_300_k_w_per_m_k": [0.221, 0.216, 0.234], "by_temperature_w_per_m_k": {"100 K": 0.193, "150 K": 0.21, "200 K": 0.218, "250 K": 0.221, "300 K": 0.224, "400 K": 0.226, "500 K": 0.227, "600 K": 0.228}}, "dielectric_response": {"method": "Perturbation theory in r²SCAN+rVV10 by our DFT code, on one shifted k-point, with the ions' part from the harmonic modes at Γ. One soft mode can dominate that part in a cell.", "known_error": "These weren't checked against measurements, and defect levels in a quenched cell's gap can inflate them. In 99 chalcogenide cells the electronic constant was a median 6% above that of a method in VASP, and the static one 9%. In this cell, the program warned that the k-points may be too few for this response.", "electronic_dielectric_constant": 11.6, "static_dielectric_constant": 19.0, "mean_born_charges_e": {"Ge": 1.92, "S": -2.02, "Se": -1.82}}, "run_times": ["r²SCAN+rVV10 relaxation, perturbation theory with a field and Allen–Feldman sums in our DFT code (100 atoms): 832 s on 16 vCPUs (AMD EPYC)."]}